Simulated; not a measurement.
{"formula": "ThOTe", "space_group": "P4/nmm", "property": "relaxed structure and ground state", "method": {"name": "PBE", "program": "VASP 6.6.1", "in_general": "The crystal is relaxed with density functional theory in VASP, a plane-wave PAW code, using PBE, a GGA functional, with spin. DFT starts from a learned potential's guess (PET-MAD or PET-OMat) where that lies near the starting structure, and from the starting structure too where the guess goes far. A few collinear magnetic orders are tried wherever a moment survives, and the relaxation keeps the starting symmetry unless such an order lowers it. All this is at 0 K, for perfectly ordered crystals, without zero-point energy, spin–orbit coupling, a Hubbard U or long-range dispersion forces. VASP gives the energies, forces and stresses, and our own optimiser moves the atoms and the cell, with the stress corrected for the finite cutoff.", "caveats": ["Spin–orbit coupling, which is left out, may narrow or close this gap. In our tests on 257 tellurides, pooled over methods from PBE and r²SCAN to hybrids and G₀W₀, it took 0.2 eV off the gap in the median, and up to 0.6."]}, "notes": ["Thorium has no stable isotope, so this crystal is radioactive."], "structure": {"origin_choice": 2, "cell": {"a": 4.136, "c": 7.723}, "sites": [["Th", "2c", 0.25, 0.25, 0.1671], ["O", "2a", 0.75, 0.25, 0], ["Te", "2c", 0.25, 0.25, 0.6364]], "relaxed_in": "PBE", "starting_structure": "a measured one from the Crystallography Open Database", "before_relaxation": {"space_group": "P4/nmm", "origin_choice": 2, "cell": {"a": 4.128, "c": 7.558}, "sites": [["Th", "2c", 0.25, 0.25, 0.1708], ["O", "2a", 0.75, 0.25, 0], ["Te", "2c", 0.25, 0.25, 0.6348]]}}, "values": {"volume_Å3_per_atom": 22.02, "density_g_per_cm3": 9.44, "formation_energy_eV_per_atom": -2.607, "band_gap_eV": 0.28, "least_direct_gap_eV": 0.28, "magnetic_order": "none"}, "measured": ["Measured at an unlisted temperature: a = 4.128 Å and c = 7.558 Å (Beck and Dausch, Zeitschrift für anorganische und allgemeine Chemie 571, 162, 1989; COD 1539644). The relaxed volume is 2.6% larger. In the measured cell, the relaxed fractional coordinates put every atom within 0.03 Å of its measured place."], "notes_on_the_results": {"notes": ["Relaxed ThOTe: space group P4/nmm, 6 atoms in the primitive cell, 22.02 Å³ per atom, 9.44 g/cm³", "Neighbours: Th has 4 O at 2.44 Å and 5 Te (4 at 3.29 and 1 at 3.62 Å) [1 more Te at 4.10 Å]. O has 4 Th at 2.44 Å. Te has 5 Th (4 at 3.29 and 1 at 3.62 Å). The shortest Th–Th distance is 3.90 Å.", "DFT ends in this structure from the starting structure.", "Formation energy: −2.607 eV per atom, from fcc Th (space group Fm-3m), O₂ molecules and trigonal Te (space group P3_121).", "Magnetism: no moments survive from a start with parallel spins.", "Band gap (PBE): 0.28 eV, direct, at Γ. Spin–orbit coupling, which is left out, may narrow or close this gap. In our tests on 257 tellurides, pooled over methods from PBE and r²SCAN to hybrids and G₀W₀, it took 0.2 eV off the gap in the median, and up to 0.6."]}, "run_times": {"this_calculation": ["VASP, PBE single point, 6 runs (6 atoms): from 18 s (75 k-points, spin-polarised, light settings) to 35 s (128 k-points) on 16 vCPUs, summing to 2.6 min.", "The learned potential PET-OMat, finite-difference Hessian to precondition DFT's relaxation, 5 runs (6 atoms): 7 to 8 s each on 4 vCPUs (Intel Xeon), summing to 36 s.", "VASP, PBE relaxation, 5 runs (6 atoms): from 29 s (64 k-points, 2 steps) to 2.4 min (64 k-points, 10 steps) on 16 vCPUs, summing to 5.8 min.", "VASP, PBE single point with band energies (6 atoms, 150 k-points, bands at 111 k-points): 48 s on 16 vCPUs (AMD EPYC).", "Together these used 2.5 vCPU-hours."]}}